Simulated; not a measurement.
{"formula": "C14N4Cl4F6", "space_group": "P-1", "property": "electric field gradients and quadrupole couplings", "method": {"name": "r²SCAN+rVV10", "program": "dft", "known_error": "In our tests on 74 crystals, 83 quadrupole couplings of various elements lay typically 10% from the measured ones, and within 25% four times in five, though small ones can be far off."}, "notes": ["The gradients are for atoms at rest. Vzz is the tensor's principal value of largest size. A coupling is the size of eQVzz/h, for the isotope's tabulated quadrupole moment Q (Stone, IAEA, INDC(NDS)-0833, 2021). A site's number counts its element's sites in the structure's order.", "The remaining notes are on the crystal's structure and ground state.", "In a crystal of molecules, the gap in r²SCAN+rVV10 was typically 35 to 45% narrower than by G₀W₀ in our tests."], "values": {"sites": {"C1": {"Vzz_1e21_V_per_m2": 2.24, "asymmetry": 0.06}, "C2": {"Vzz_1e21_V_per_m2": 2.36, "asymmetry": 0.38}, "C3": {"Vzz_1e21_V_per_m2": -3.72, "asymmetry": 0.04}, "C4": {"Vzz_1e21_V_per_m2": 2.69, "asymmetry": 0.37}, "C5": {"Vzz_1e21_V_per_m2": 2.72, "asymmetry": 0.33}, "C6": {"Vzz_1e21_V_per_m2": -2.56, "asymmetry": 0.64}, "C7": {"Vzz_1e21_V_per_m2": -2.65, "asymmetry": 0.45}, "N1": {"Vzz_1e21_V_per_m2": -9.65, "asymmetry": 0.21, "isotope": "14N", "quadrupole_coupling_size_MHz": 4.77, "highest_NQR_line_MHz": 3.82}, "N2": {"Vzz_1e21_V_per_m2": -9.77, "asymmetry": 0.22, "isotope": "14N", "quadrupole_coupling_size_MHz": 4.83, "highest_NQR_line_MHz": 3.88}, "Cl1": {"Vzz_1e21_V_per_m2": 37.6, "asymmetry": 0.29, "Vzz_axis": "towards a neighbouring C", "isotope": "35Cl", "quadrupole_coupling_size_MHz": 74.3, "highest_NQR_line_MHz": 37.6}, "Cl2": {"Vzz_1e21_V_per_m2": 37.2, "asymmetry": 0.3, "Vzz_axis": "towards a neighbouring C", "isotope": "35Cl", "quadrupole_coupling_size_MHz": 73.6, "highest_NQR_line_MHz": 37.3}, "F1": {"Vzz_1e21_V_per_m2": 27.4, "asymmetry": 0.05}, "F2": {"Vzz_1e21_V_per_m2": 27.4, "asymmetry": 0.03}, "F3": {"Vzz_1e21_V_per_m2": 27.6, "asymmetry": 0.04}}}, "structure": {"cell": {"a": 4.934, "b": 7.949, "c": 9.805, "alpha": 80.75, "beta": 83.27, "gamma": 77.14}, "sites": [["C", "2i", 0.0097, 0.4457, 0.4496], ["C", "2i", 0.0465, 0.2407, 0.2597], ["C", "2i", 0.06, 0.1319, 0.1436], ["C", "2i", 0.144, 0.6874, 0.5316], ["C", "2i", 0.1851, 0.4646, 0.3263], ["C", "2i", 0.3226, 0.7079, 0.4054], ["C", "2i", 0.3441, 0.5999, 0.3062], ["N", "2i", 0.1258, 0.7904, 0.629], ["N", "2i", 0.2038, 0.3595, 0.2308], ["Cl", "2i", 0.4419, 0.3798, 0.8415], ["Cl", "2i", 0.4908, 0.1323, 0.6169], ["F", "2i", 0.037, 0.0133, 0.8125], ["F", "2i", 0.0962, 0.774, 0.957], ["F", "2i", 0.3204, 0.0867, 0.0873]], "relaxed_in": "r²SCAN+rVV10", "starting_structure": "a measured one from the Crystallography Open Database"}, "ground_state": {"method": "r²SCAN+rVV10", "program": "dft", "energy_above_hull_meV_per_atom": 135, "magnetic_order": "none"}, "notes_on_the_results": {"notes": ["By Löwdin's projections, Cl1's p orbital along the axis of Vzz holds 1.23 electrons, and the two across it 1.91 each on average; Cl2's p orbital along the axis of Vzz holds 1.23 electrons, and the two across it 1.91 each on average. These counts move charge from anions to cations, so they compare only between sites with like neighbours, and to about 0.03 electron. In our tests such counts followed large changes of a gradient, but not always those of about 10%."]}, "run_times": {"this_property": ["r²SCAN+rVV10 single point with electric field gradients (28 atoms, 112 k-points): 15 s on 16 vCPUs (AMD EPYC).", "r²SCAN+rVV10 single point (28 atoms, 112 k-points): 26 s on 16 vCPUs (AMD EPYC).", "Together these used 11 vCPU-minutes."]}}